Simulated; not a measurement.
{"formula": "FePd6In", "space_group": "P4/mmm", "property": "plasma frequency and Fermi velocity", "method": {"name": "r²SCAN", "program": "The DFT code and BoltzTraP2 26.3.1", "known_error": "In our tests on 28 metals, its plasma frequencies missed the measured ones by 13% in the median and were mostly too high, most of all in the magnets Fe and FeSn, at 1.7 and 2.6 times the measured."}, "notes": ["BoltzTraP2 interpolated the bands from 1014 irreducible k-points. The sums over the Fermi surface are at 300 K, without spin–orbit coupling. The plasma frequency is Drude's, unscreened. All electrons are taken to have one mean free path λ, which isn't calculated. Correlations that make electrons heavier are left out.", "These are the figures of the magnetic order that is given, and can change much with that order.", "The remaining notes are on the crystal's structure and ground state.", "r²SCAN puts the magnetic metals Cr, Fe and Co too low in energy beside many of their compounds, so one that has been made can seem unstable, most of all where that element is among its competing phases.", "r²SCAN can give a metal moments that are too large, or that the real one lacks, and can choose the wrong order."], "values": {"plasma_frequency_eV": 4.65, "rms_fermi_velocity_1e5_m_per_s": 4.69, "resistivity_times_mean_free_path_1e-16_ohm_m2": 13.3, "lowest_plasma_frequency_eV": 4.44, "highest_plasma_frequency_eV": 4.76, "resistivity_times_mean_free_path_along_best_axis_1e-16_ohm_m2": 12.7, "resistivity_times_mean_free_path_along_worst_axis_1e-16_ohm_m2": 14.8, "spin_polarisation_of_current_percent": 51}, "structure": {"cell": {"a": 3.943, "c": 7.812}, "sites": [["Fe", "1a", 0, 0, 0], ["Pd", "1c", 0.5, 0.5, 0], ["Pd", "1d", 0.5, 0.5, 0.5], ["Pd", "4i", 0, 0.5, 0.238], ["In", "1b", 0, 0, 0.5]], "relaxed_in": "r²SCAN", "starting_structure": "a calculated one from the Alexandria database"}, "ground_state": {"method": "r²SCAN", "program": "dft", "energy_above_hull_meV_per_atom": 17, "magnetic_order": "ferromagnetic"}, "notes_on_the_results": {"notes": ["The plasma frequency is 4.76 eV in the ab plane and 4.44 along c, with a root mean square of 4.65.", "The resistivity times λ is 12.7 × 10⁻¹⁶ Ω m² in the ab plane and 14.8 along c, with a harmonic mean of 13.3.", "The mean plasma frequency is 4.05 eV for the majority spin and 2.29 eV for the minority spin, which add in squares. In these sums the two spins have 0.20 and 0.38 states per eV and atom, with root-mean-square velocities of 6.95 and 2.86 × 10⁵ m/s. With one relaxation time, the current's spin polarisation is 51%, in favour of the majority spin."]}, "run_times": {"this_property": ["r²SCAN single point with band energies, 8 runs (8 atoms, 784 k-points, spin-polarised): from 18 s (bands at 168 k-points) to 44 s (bands at 320 k-points) on 16 vCPUs (Intel Xeon), summing to 4.3 min.", "BoltzTraP2, band interpolation and Boltzmann transport, 4 runs (8 atoms, 15 bands): from 19 s (405 irreducible k-points) to 26 s (168 irreducible k-points) on 4 vCPUs (AMD EPYC), summing to 91 s.", "Together these used 76 vCPU-minutes."]}}